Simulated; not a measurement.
{"formula": "TiTa2NbB4", "space_group": "Pmm2", "property": "Bader charges", "method": {"name": "r²SCAN, with Bader's analysis of the density", "program": "our DFT code", "known_error": "In our tests on over 100 crystals, our DFT code's and VASP's mean charges of an element differed by 0.01 e in the median, and by about 0.3 e at most, in perchlorates, where our DFT code's match a calculation with all the electrons."}, "notes": ["Sites are numbered by element in the order of the structure's list, and are given only where an element's atoms differ by 0.05 e or more.", "A Bader charge is not an oxidation state: in a salt it's usually smaller, and in an alloy it also counts how the atoms share the space.", "Our own script averages the atoms' charges, and gives any maximum of the density on a bond between two like atoms of a non-metal or metalloid to those atoms.", "Electrons between the atoms, as in an electride, count as an atom's unless the density has a maximum there.", "The values leave out spin–orbit coupling."], "values": {"mean_charges_e": {"Ti": 1.4, "Ta": 1.06, "Nb": 1.09, "B": -1.15}, "charges_of_unlike_sites_e": {"Ta1": 1.13, "Ta2": 1.0, "B1": -1.17, "B2": -1.17, "B3": -1.09, "B4": -1.18}, "mean_basin_volumes_Å3": {"Ti": 9.1, "Ta": 13.6, "Nb": 12.7, "B": 9.9}}, "structure": {"cell": {"a": 3.129, "b": 3.27, "c": 8.671}, "sites": [["Ti", "1a", 0, 0, 0], ["Ta", "1c", 0.5, 0, 0.2878], ["Ta", "1d", 0.5, 0.5, 0.7942], ["Nb", "1b", 0, 0.5, 0.4998], ["B", "1a", 0, 0, 0.7072], ["B", "1b", 0, 0.5, 0.2], ["B", "1c", 0.5, 0, 0.5888], ["B", "1d", 0.5, 0.5, 0.084]], "relaxed_in": "r²SCAN", "starting_structure": "a calculated one, made by putting other elements into a structure from the Materials Project or the Crystallography Open Database and relaxing it with the learned potential PET-OMat"}, "ground_state": {"method": "r²SCAN", "program": "our DFT code", "energy_above_hull_meV_per_atom": 0, "magnetic_order": "none"}, "run_times": {"this_property": ["Our DFT code, r²SCAN single point with Bader charges (8 atoms, 968 k-points): 50 s on 4 vCPUs (AMD EPYC)."]}}